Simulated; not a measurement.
{"formula": "HgBeTe2", "space_group": "Pmc2_1", "property": "band gap", "method": {"name": "HSE06, without phonons or spin–orbit coupling, but for the values that name the coupling", "program": "dft", "known_error": "In our tests on 150 semiconductors to which it gave 1 to 4 eV, HSE06 missed the measured gap by 0.3 eV on average, and was up to about 1 eV too narrow in ionic ones."}, "notes": ["HSE06's band edges were sought on its k-mesh, at points where the ground state's bands lie at or near their edges, and where its own levels pointed to a narrower gap. So a place that symmetry doesn't fix is usually taken from those bands, and is only rough.", "The change that spin–orbit coupling makes to the gap is from HSE06 made self-consistent with it.", "In our tests on 16 gaps under 4 eV, HSE06 with the coupling was 0.2 eV narrower than measured on average, and it can be 1 eV narrower in an ionic crystal.", "Coordinates of k are in the reciprocal axes of the conventional cell."], "structure": {"cell": {"a": 4.214, "b": 7.481, "c": 7.079}, "sites": [["Hg", "2a", 0, 0.1721, 0], ["Be", "2b", 0.5, 0.343, 0.4889], ["Te", "2a", 0, 0.19, 0.3944], ["Te", "2b", 0.5, 0.3668, 0.8352]], "relaxed_in": "r²SCAN+rVV10", "starting_structure": "a calculated one from the Alexandria database"}, "values": {"band_gap_eV": 1.37, "gap_type": "indirect", "valence_top_at": "Γ", "conduction_bottom_at": "near k = (0.5, 0.5, 0.42)", "least_direct_gap_eV": 1.5, "least_direct_gap_at": "Γ", "band_gap_with_spin_orbit_eV": 1.16, "least_direct_gap_with_spin_orbit_eV": 1.28}, "ground_state": {"method": "r²SCAN+rVV10", "program": "dft", "energy_above_hull_meV_per_atom": 36, "band_gap_eV": 0.92, "band_gap_with_spin_orbit_eV": 0.73, "magnetic_order": "none"}, "run_times": {"this_property": ["HSE06 single point with band energies, 2 runs (8 atoms): 13 s (16 k-points, bands at 2 k-points) and 37 s (72 k-points, bands at 4 k-points) on 16 vCPUs (AMD EPYC).", "HSE06+SOC single point with band energies (8 atoms, 16 k-points, bands at 2 k-points): 2.6 min on 16 vCPUs (AMD EPYC).", "Together these used 55 vCPU-minutes."]}}